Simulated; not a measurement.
{"formula": "AlTi2V2S8", "space_group": "Imm2", "property": "electric field gradients and quadrupole couplings", "method": {"name": "r²SCAN", "program": "dft", "known_error": "In our tests on 74 crystals, none a known magnet or with a U, 83 quadrupole couplings lay typically 10% from the measured ones, but small ones can be far off, and in four salts with nearly degenerate d orbitals Fe's Mössbauer splittings were mostly 1.6 to 3 times too large."}, "notes": ["The gradients are for atoms at rest. Vzz is the tensor's principal value of largest size. A coupling is the size of eQVzz/h, for the isotope's tabulated quadrupole moment Q (Stone, IAEA, INDC(NDS)-0833, 2021). A site's number counts its element's sites in the structure's order.", "The gradients are those of the magnetic state, whose order, uneven filling of the orbitals or slight distortion can give a site a gradient or an asymmetry that the structure's symmetry forbids. Where it makes a site's atoms differ, the largest is given. An NQR line leaves out the hyperfine field of that order, which would split it.", "The remaining notes are on the crystal's structure and ground state.", "r²SCAN can choose the wrong magnetic order, or give one to a crystal that really has none."], "caution": "Some of these results are doubtful; see the notes after them.", "values": {"sites": {"Al": {"Vzz_1e21_V_per_m2": 0.53, "asymmetry": 0.91, "Vzz_axis": "along a", "isotope": "27Al", "quadrupole_coupling_size_MHz": 1.89, "highest_NQR_line_MHz": 0.506}, "Ti": {"Vzz_1e21_V_per_m2": -2.05, "asymmetry": 0.41, "isotope": "49Ti", "quadrupole_coupling_size_MHz": 12.3, "highest_NQR_line_MHz": 2.58}, "V": {"Vzz_1e21_V_per_m2": -2.65, "asymmetry": 0.71, "isotope": "51V", "quadrupole_coupling_size_MHz": 3.33, "highest_NQR_line_MHz": 0.675}, "S1": {"Vzz_1e21_V_per_m2": 1.87, "asymmetry": 0.56, "isotope": "33S", "quadrupole_coupling_size_MHz": 3.13, "highest_NQR_line_MHz": 1.65}, "S2": {"Vzz_1e21_V_per_m2": 4.32, "asymmetry": 0.03, "isotope": "33S", "quadrupole_coupling_size_MHz": 7.24, "highest_NQR_line_MHz": 3.62}, "S3": {"Vzz_1e21_V_per_m2": -3.85, "asymmetry": 0.46, "isotope": "33S", "quadrupole_coupling_size_MHz": 6.46, "highest_NQR_line_MHz": 3.34}, "S4": {"Vzz_1e21_V_per_m2": 4.95, "asymmetry": 0.16, "isotope": "33S", "quadrupole_coupling_size_MHz": 8.3, "highest_NQR_line_MHz": 4.17}}}, "structure": {"cell": {"a": 6.974, "b": 7.026, "c": 9.964}, "sites": [["Al", "2a", 0, 0, 0], ["Ti", "4d", 0, 0.2284, 0.3862], ["V", "4c", 0.2193, 0, 0.6069], ["S", "4c", 0.2437, 0, 0.3674], ["S", "4c", 0.2578, 0, 0.8594], ["S", "4d", 0, 0.2557, 0.6175], ["S", "4d", 0, 0.271, 0.1255]], "relaxed_in": "r²SCAN", "starting_structure": "a guess, made by putting other elements into another crystal's structure, and relaxing or resizing it with learned potentials"}, "ground_state": {"method": "r²SCAN", "program": "dft", "energy_above_hull_meV_per_atom": 0, "magnetic_order": "antiferromagnetic"}, "notes_on_the_results": {"notes": ["By Löwdin's projections, Al's p orbital along the axis of Vzz holds 0.51 electrons, and the two across it 0.53 each on average. These counts move charge from anions to cations, so they compare only between sites with like neighbours, and to about 0.03 electron. In our tests an imbalance of under 0.2 electron followed the gradient poorly.", "Where the asymmetry is near 1, Vzz's sign and axis say little.", "The remaining notes are on the crystal's structure and ground state.", "Calculated moments can open a gap as narrow as this crystal's in one that is really a metal, as r²SCAN's do in TaSe₂, though a real gap may also be wider."]}, "run_times": {"this_property": ["r²SCAN single point with electric field gradients (26 atoms, 192 k-points, spin-polarised): 1.8 min on 16 vCPUs (AMD EPYC).", "r²SCAN single point (26 atoms, 192 k-points, spin-polarised): 1.9 min on 16 vCPUs (AMD EPYC).", "Together these used 59 vCPU-minutes."]}}